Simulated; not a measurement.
{"formula": "MgIr5Zn6", "space_group": "Immm", "property": "optical response and colour of a metal", "method": {"name": "r²SCAN", "program": "dft", "known_error": "In our tests on 21 metals, its reflectance near 633 nm missed the measured one by 4 percentage points in the median, but by 19 to 28 in copper, TiN and AuAl₂, and in an earlier test by 38 in VN."}, "notes": ["The spectrum is that of independent particles, without local fields or spin–orbit coupling. The free electrons' damping isn't calculated, but taken as 0.1 eV. The transitions between bands are smeared by 0.1 eV, and their lifetimes, which would smooth peaks and dips, are left out.", "A reflectance is a flat surface's at normal incidence, and the colour is that of its mirror reflection in daylight. They and ε are means over polarisations. The film is free-standing and has that mean ε, and the sunlight is AM1.5G. The sphere is far smaller than the wavelength, and a value for a range is a mean over photon energy.", "The lowest plasmon is taken as the first energy at which ε₁ rises through zero with an ε₂ under 2, or under 5 if that zero is sharp. The strongest peak of energy loss can lie far higher. Over 8 eV ε₁ often grazes zero, so the plasmon can be many eV wide, and another zero could have counted. Its energy hasn't been tested against measurement."], "values": {"unscreened_plasma_energy_of_free_electrons_eV": 4.69, "least_unscreened_plasma_energy_over_polarisations_eV": 4.22, "polarisation_of_plasmon_and_onset": "along a", "lowest_plasmon_eV": 19.45, "interband_onset_eV": null, "reflectance_percent": {"450 nm": 51, "550 nm": 59, "633 nm": 62, "650 nm": 61}, "permittivity_at_633_nm": {"ε1": -5.0, "ε2": 23}, "interband_ε2": {"0.5 eV": 54, "0.75 eV": 31, "1 eV": 30, "1.25 eV": 30, "1.5 eV": 26, "2 eV": 22, "3 eV": 11, "5 eV": 6.3}, "plasmonic_quality_−ε1/ε2_at_633_nm": 0.21, "colour_CIELAB": {"L*": 81, "a*": 1, "b*": 7, "C*": 7}, "sunlight_absorbed_by_an_opaque_piece_percent": 39, "daylight_through_a_10_nm_film_percent": 24, "width_of_hyperbolic_range_eV": 0.0, "absorption_of_a_small_sphere_in_water_um2_per_um3": {"400 to 700 nm": 18, "700 to 1350 nm": 4.9}, "mean_interband_ε2_from_800_to_2500_nm": 32}, "structure": {"cell": {"a": 4.257, "b": 6.078, "c": 12.797}, "sites": [["Mg", "2a", 0, 0, 0], ["Ir", "2d", 0.5, 0, 0.5], ["Ir", "4i", 0, 0, 0.3355], ["Ir", "4j", 0.5, 0, 0.1568], ["Zn", "4h", 0, 0.2364, 0.5], ["Zn", "8l", 0, 0.2566, 0.1732]], "relaxed_in": "r²SCAN", "starting_structure": "a calculated one from the Alexandria database"}, "ground_state": {"method": "r²SCAN", "program": "dft", "energy_above_hull_meV_per_atom": 49, "magnetic_order": "none"}, "notes_on_the_results": {"notes": ["The free electrons' plasma energy is 4.69 eV (5.5 along a, 4.2 along b and 4.2 along c). The plasmon is given for light polarised along a, where the crystal conducts best. That polarisation's ε₁ first rises through zero at 4.32 eV, but with an ε₂ of 5.9 that is too damped to count as a plasmon. The lowest zero that is sharp, or has little loss, is the plasmon at 19.45 eV.", "Up to 8 eV, the mean ε₂ of the transitions between bands has a local peak of 8.7 at 5.9 eV. For light polarised along a, the ε₂ of the transitions between bands is already over 1 at 0.3 eV, the lowest energy that is looked at, so no onset is given. A clear window, in which it stays under 1 just above the plasmon, is looked for only where the plasmon lies under 5 eV.", "At 633 nm, by axis, ε is −6.7 + 18i along a, 4.4 + 29i along b and −13 + 23i along c. Depending on the polarisation, it reflects 60% along a, 58% along b and 68% along c, a contrast of 10 points.", "Between 0.5 and 5 eV, a small sphere of it in water absorbs with its most prominent peak at 4.26 eV, where its cross-section for each volume is 53 μm² per μm³ and ε is −0.26 + 6.1i for the polarisation that absorbs most. The sphere's plasmon needs ε₁ near −3.5 and a small ε₂.", "From 1.04 eV to 2.07 eV, ε₁ is negative for one polarisation and positive for another, and that is the widest of several such stretches. But to count as hyperbolic it has to be larger in size than ε₂ in both, and no such range is 0.05 eV wide. Within that stretch it comes nearest at 1.48 eV, where ε is −9.2 + 27i along a, 8.8 + 22i along b and −5.0 + 31i along c."]}, "run_times": {"this_property": ["r²SCAN single point with independent-particle optics (12 atoms, 360 k-points, 180-point k-mesh for the optics, 162 bands, k·p interpolation between the k-points): 2.8 min on 4 vCPUs (Intel Xeon)."]}}